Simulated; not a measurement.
{"formula": "PtAgAu", "space_group": "C2/m", "property": "orbital make-up of the electronic states", "method": {"name": "r²SCAN, with Löwdin's projections of the states", "program": "our DFT code", "known_error": "In our tests on 61 crystals, our DFT code and VASP agreed within 0.05 eV on a centre and 1 point on a share nine times in ten, but another choice of orbitals often changes a share by 10 to 60% of itself, and typically moves a centre by 0.1 eV, or by 0.3 for an early metal's d and 0.7 for a metal's p."}, "notes": ["Our DFT code projects the states on free atoms' orbitals, made orthogonal by Löwdin's method, and our own script averages over energy, so counts and shares are approximate.", "A shell's centre is the mean energy of the middle 80% of its filled states, over all its element's atoms, and its marks are the means around their 10% and 90% points. Its count includes its share of the bonds, so a formally empty shell has one too.", "Energies are from the Fermi level, and states are counted down to −12 eV. A shell may have gaps between its marks, so its centre is a mean and needn't be a level. Weight in a distant band can pull a mark far out, and the centre too.", "Densities of states are of both spins, and are converged to about 5%, except beside narrow peaks and in dips. Those at the Fermi level are averaged over about 0.1 eV, so beside a steep edge they take in its tail.", "The rest of the states lies in shells that aren't named, such as most elements' outer s, or in no orbital, as between the atoms. Most metals' empty p shells aren't projected on, so their neighbours' counts and shares take in part of that weight.", "These states are calculated without spin–orbit coupling, which would split Au 5d and Pt 5d."], "structure": {"cell": {"a": 8.814, "b": 4.07, "c": 5.785, "beta": 106.51}, "sites": [["Pt", "4i", 0.1647, 0, 0.0764], ["Ag", "4i", 0.1686, 0, 0.5827], ["Au", "4i", 0.4973, 0, 0.2466]], "relaxed_in": "r²SCAN", "starting_structure": "a calculated one from the Alexandria database"}, "values": {"filled_shells": {"Pt 5d": {"electrons_per_atom": 9.2, "centre_eV": -2.53, "lower_mark_eV": -5.4, "upper_mark_eV": -0.7}, "Ag 4d": {"electrons_per_atom": 9.8, "centre_eV": -4.44, "lower_mark_eV": -6.1, "upper_mark_eV": -2.5}, "Au 5d": {"electrons_per_atom": 9.7, "centre_eV": -4.27, "lower_mark_eV": -6.1, "upper_mark_eV": -1.9}}, "states_at_the_fermi_level_per_eV_per_atom": 0.4, "mean_states_per_eV_per_atom_in_ranges_from_the_fermi_level": {"−1.5 to 0 eV": 0.92, "−0.3 to 0 eV": 0.47, "0 to 0.3 eV": 0.35, "0 to 1.5 eV": 0.3}, "shares_at_the_fermi_level_percent": {"Pt 5d": 55, "Au 5d": 10, "Ag 4d": 4, "the rest": 30}, "states_at_the_fermi_level_per_eV_per_atom_of_its_element": {"Pt 5d": 0.66, "Ag 4d": 0.048, "Au 5d": 0.13}}, "ground_state": {"method": "r²SCAN", "program": "our DFT code", "energy_above_hull_meV_per_atom": 42, "magnetic_order": "none"}, "notes_on_the_results": {"notes": ["Within 1.5 eV of the Fermi level the density of states, per eV and atom and averaged over about 0.1 eV, is highest (1.44) at −0.90 eV. Within 1.5 eV of the Fermi level it is lowest (0.25) at the upper end of that range."]}, "run_times": {"this_property": ["Our DFT code, r²SCAN single point with density of states (6 atoms, 700 k-points, 3,888-point k-mesh for the density of states): 46 s on 16 vCPUs (Intel Xeon)."]}}